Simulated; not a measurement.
{"material": "amorphous Sb₅₀Ge₁₇Se₃₃", "nominal_atomic_percent": {"Ge": 17.0, "Sb": 50.0, "Se": 33.0}, "how_its_cells_were_made": "A learned potential (a NEP) cooled 6 melts of about 100 atoms (starting temperature 1200 K) at 0.7 K/ps, under 0.3 GPa, and another, PET-MAD, annealed them. VASP, in r²SCAN+rVV10 without spin, then relaxed each glass's atoms and volume at 0 K. The melts were cooled under a load, which was chosen to bring six trial glasses near their measured densities. So fast a quench leaves more disorder than a real glass has, and the composition may really crystallise or unmix.", "cell": "Number 6 of 6. One cell's values scatter about the glass's.", "atoms_in_the_cell": {"Ge": 17, "Sb": 50, "Se": 33}, "structure": {"method": "A learned potential's quench, last relaxed in r²SCAN+rVV10 by our DFT code.", "cubic_cell_side_angstrom": 14.48, "positions_angstrom": {"Ge": [[5.05, 11.66, 7.42], [6.53, 3.65, 13.95], [0.22, 11.36, 12.95], [7.43, 9.06, 7.52], [8.95, 2.9, 6.74], [9.91, 6.49, 7.74], [9.94, 7.82, 5.57], [9.09, 1.87, 1.74], [9.49, 6.68, 14.46], [8.91, 4.14, 2.78], [2.78, 8.56, 12.63], [11.68, 5.54, 0.45], [0.68, 5.34, 8.19], [13.22, 0.81, 2.1], [13.37, 7.9, 12.36], [8.8, 10.27, 13.64], [5.01, 8.96, 10.39]], "Sb": [[1.57, 9.72, 0.23], [11.27, 1.18, 0.32], [8.04, 13.69, 12.1], [0.03, 3.05, 2.73], [4.05, 7.12, 8.72], [0.67, 13.96, 0.88], [13.95, 2.37, 5.85], [13.32, 10.02, 6.36], [5.29, 7.47, 12.65], [1.25, 13.32, 4.93], [2.89, 9.56, 4.03], [5.72, 4.3, 7.83], [1.04, 8.28, 5.83], [13.55, 7.49, 0.57], [12.93, 13.82, 4.35], [9.27, 1.65, 10.97], [13.23, 5.06, 6.39], [0.93, 0.87, 12.81], [13.2, 1.69, 8.62], [1.35, 0.44, 8.77], [12.2, 3.5, 13.28], [8.56, 12.36, 2.17], [8.93, 6.86, 11.87], [9.86, 12.7, 14.09], [6.4, 3.73, 11.15], [2.91, 3.79, 7.93], [2.43, 2.55, 10.47], [1.63, 5.89, 0.54], [4.85, 13.78, 4.7], [2.21, 1.66, 6.22], [11.68, 6.14, 11.06], [10.38, 12.8, 10.47], [12.66, 10.92, 3.72], [0.68, 11.99, 7.42], [5.58, 5.21, 5.08], [5.38, 10.51, 1.53], [5.93, 8.16, 5.37], [3.37, 4.51, 2.54], [3.82, 0.92, 13.58], [14.27, 6.43, 4.11], [6.69, 10.8, 9.39], [10.5, 13.57, 6.44], [0.86, 11.3, 2.89], [11.48, 4.71, 2.94], [1.27, 7.85, 9.01], [6.67, 1.56, 7.35], [4.96, 1.21, 10.88], [7.28, 5.65, 1.24], [11.69, 7.57, 3.52], [3.99, 5.38, 11.12]], "Se": [[6.39, 10.33, 13.6], [13.21, 12.51, 14.42], [9.52, 3.57, 12.69], [8.86, 13.68, 8.53], [10.74, 1.66, 5.83], [8.55, 4.68, 5.14], [13.26, 10.12, 11.46], [9.83, 8.9, 0.82], [9.26, 0.05, 3.32], [11.7, 7.62, 8.92], [12.56, 13.34, 7.99], [2.43, 2.04, 2.71], [3.31, 7.92, 2.0], [4.08, 3.45, 14.18], [1.11, 6.93, 11.66], [7.08, 1.51, 0.47], [4.29, 13.92, 7.35], [9.23, 9.43, 11.47], [1.2, 13.05, 11.51], [6.37, 11.73, 5.37], [7.81, 7.05, 8.76], [3.14, 10.3, 11.05], [2.87, 5.29, 5.03], [9.57, 9.86, 6.79], [3.06, 10.39, 7.19], [14.14, 4.06, 9.89], [6.16, 1.58, 4.8], [3.38, 11.59, 0.31], [11.63, 0.51, 11.26], [10.08, 4.22, 8.46], [0.28, 3.57, 0.08], [8.11, 7.99, 3.99], [6.08, 13.06, 1.8]]}}, "density": {"method": "The volume that VASP's r²SCAN+rVV10 gave after the learned potential's quench.", "known_error": "It was about 4% under the measured density in 32 chalcogenide glasses and films.", "g_per_cm3": 5.43}, "thermal_conductivity": {"method": "Calculated by the harmonic theory of Allen and Feldman, in r²SCAN+rVV10 without spin, by our plane-wave PAW DFT code. That relaxed the cell's atoms again at its volume, to 0.003 eV/Å, and found its force constants by perturbation theory, at 300 eV and Γ. They were interpolated to 4×4×4 wavevectors, with the long-ranged forces of the Born charges. A mode's diffusivity sums its couplings to the others by the heat flux, and we gave that sum's delta function a Gaussian's standard deviation of 0.35 meV, which is four spacings of the lower half of the modes. The modes have Bose–Einstein statistics, and the structure is frozen at every temperature. Anharmonicity, the long free paths of sound waves, any electrons' heat and a film's interfaces are left out.", "known_error": "It usually reads low, and it failed its check on changes. For about 35 chalcogenide glasses and films at room temperature, it gave a median of about 0.75 of the measured value, and 0.6 to 1.15 for eight in ten. Most bulk selenides read about 0.7, as did Ge₂Sb₂Te₅, the best-measured film, while one laboratory's films and two Te-rich glasses mostly read high. It followed the changes among bulk Ge–Ga–Se glasses, but among like tellurides it did worse than assuming none. Other temperatures are unchecked, and many such glasses soften or crystallise below 600 K.", "at_300_k_w_per_m_k": 0.155, "along_x_y_and_z_at_300_k_w_per_m_k": [0.14, 0.167, 0.156], "by_temperature_w_per_m_k": {"100 K": 0.142, "150 K": 0.149, "200 K": 0.152, "250 K": 0.154, "300 K": 0.155, "400 K": 0.155, "500 K": 0.156, "600 K": 0.156}}, "dielectric_response": {"method": "Perturbation theory in r²SCAN+rVV10 by our DFT code, on one shifted k-point, with the ions' part from the harmonic modes at Γ. One soft mode can dominate that part in a cell.", "known_error": "These weren't checked against measurements, and defect levels in a quenched cell's gap can inflate them. In 99 chalcogenide cells the electronic constant was a median 6% above that of a method in VASP, and the static one 9%. In this cell, the program warned that the k-points may be too few for this response.", "electronic_dielectric_constant": 18.5, "static_dielectric_constant": 30.7, "mean_born_charges_e": {"Ge": 1.8, "Sb": 0.99, "Se": -2.42}}, "run_times": ["r²SCAN+rVV10 relaxation, perturbation theory with a field and Allen–Feldman sums in our DFT code (100 atoms): 1,029 s on 16 vCPUs (AMD EPYC)."]}